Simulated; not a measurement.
{"formula": "Cs3Au3Bi2", "space_group": "R-3m", "property": "refractive index and optical absorption", "method": {"name": "r²SCAN+rVV10 by independent particles, moved to HSE06's gap, without excitons, local fields, phonons or spin–orbit coupling", "program": "dft", "known_error": "In our tests on 54 crystals with direct gaps over 1.2 eV, it missed the refractive index measured below the gap by 3% on average, while Abbe numbers were about a quarter too high, and absorption near the edge was often only half the measured."}, "notes": ["The onsets share the error of HSE06's gap. In our tests on 56 compounds of Tl, Pb or Bi, HSE06 without spin–orbit coupling missed the measured gap by 0.5 eV on average, and was usually too wide.", "Coordinates of k are in the reciprocal axes of the conventional cell.", "The remaining notes are on the crystal's structure and ground state.", "Without spin–orbit coupling, the gap in r²SCAN+rVV10 of a compound of Pb, Bi or Po can be far wider than the real one, as it is in PbTe and Bi₂Te₃.", "With spin–orbit coupling a gap in r²SCAN+rVV10 is usually too narrow, so it needn't be nearer the real one than the gap without."], "structure": {"cell": {"a": 6.72, "c": 22.559}, "sites": [["Cs", "3a", 0, 0, 0], ["Cs", "6c", 0, 0, 0.4195], ["Au", "9d", 0.5, 0, 0.5], ["Bi", "6c", 0, 0, 0.2526]], "relaxed_in": "r²SCAN+rVV10", "starting_structure": "a calculated one, made by putting other elements into a structure from the Materials Project or the Crystallography Open Database and relaxing it with the learned potential PET-OMat"}, "values": {"refractive_index_at_long_wavelengths": 3.01, "electronic_permittivity": 9.04, "refractive_index_at_589_nm": 4.22, "refractive_index_at_589_nm_by_polarisation": {"across c": 4.15, "along c": 4.37}, "birefringence_at_long_wavelengths": 0.149, "birefringence_at_589_nm": 0.222, "abbe_number": null, "onset_of_direct_absorption_at_1_per_μm_eV": 1.78, "onset_above_band_gap_eV": 0.24, "onset_of_direct_absorption_at_10_per_μm_eV": 2.0, "direct_absorption_at_589_nm_per_μm": 16, "efficiency_of_an_ideal_solar_cell_0.5_μm_thick_by_direct_absorption_percent": 22.7}, "ground_state": {"method": "r²SCAN+rVV10", "program": "dft", "energy_above_hull_meV_per_atom": 0, "magnetic_order": "none"}, "notes_on_the_results": {"notes": ["Every transition is moved up by 0.27 eV, which makes the least direct gap 1.76 eV, as in HSE06. The band gap in HSE06 is 1.53 eV, and without phonons nothing is absorbed between the two.", "The transition across r²SCAN+rVV10's least direct gap, at the zone-boundary point k = (0, 0.5, 1), is allowed: its Kane energy 2|p|²/m is 1.85 eV, as a mean over polarisations (1.8 across c and 1.9 along c).", "Up to 9 eV, the mean ε₂, smoothed by 0.1 eV, has peaks of 13 at 2.5 eV and 15 at 3.3 eV.", "Light of 589 nm lies above the direct gap, so the index there is the real part of a complex one, which we haven't tested and which can change fast with the wavelength. The mean index doesn't rise from 656 nm to 486, where it is 3.98 and 3.77, so it has no Abbe number.", "Sunlight (AM1.5G) offers 27.9 mA/cm² above the band gap of 1.53 eV, of which a film 500 nm thick on a mirror, with no reflection at its front, absorbs 20.1 by direct transitions. With only the radiative loss of a perfect absorber with that gap, a film's efficiency would be 22.7%.", "Spin–orbit coupling, which is left out, narrows the band gap by 0.22 eV, but hardly changes the least direct one."]}, "run_times": {"this_property": ["HSE06 single point with band energies (8 atoms, 4×4×4 k-mesh, bands at 2 k-points): 29 s on 16 vCPUs (AMD EPYC).", "r²SCAN+rVV10 single point with independent-particle optics (8 atoms, 108 k-points, 108 bands, k·p interpolation between the k-points): 48 s on 4 vCPUs (Intel Xeon).", "r²SCAN+rVV10 single point with independent-particle optics (8 atoms, 108 k-points, 1 k-point for the optics, 15 empty bands): 30 s on 4 vCPUs (Intel Xeon).", "Together these used 13 vCPU-minutes."]}}